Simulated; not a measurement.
{"material": "amorphous Si₇₃C₂₇ at 2.321 g/cm³", "nominal_atomic_percent": {"C": 27.0, "Si": 73.0}, "how_its_cells_were_made": "Learned potentials (NEPs) cooled 6 melts of about 100 atoms (starting temperature 2900 to 3300 K) at 6.3 to 29 K/ps, at the stated density. Of several coolings of each, the amorphous one of lowest energy was annealed by the learned potential PET-MAD. The amorphous ones were 5 from the NEP fitted to PBEsol. VASP, in r²SCAN+rVV10 without spin, then relaxed each glass's atoms at 0 K. Springs hindered gas molecules from forming while it was hot. The density is an input. So fast a quench leaves far more dangling bonds than a real film has, and the composition may really crystallise or unmix.", "remarks": ["Some of these results are doubtful; see the notes after them."], "cells": 5, "density": {"method": "It's an input.", "g_per_cm3": 2.32}, "pressure": {"method": "The static pressure at that density, in r²SCAN+rVV10 by our DFT code.", "known_error": "It was within 1.5 GPa of VASP's in 19 films. It depends on the quench, and isn't a prediction of a deposited film's stress.", "gpa": -5.1}, "thermal_conductivity": {"method": "Calculated by the harmonic theory of Allen and Feldman, in r²SCAN+rVV10 without spin, by our plane-wave PAW DFT code. That relaxed each cell's atoms again at its volume, to 0.003 eV/Å, and found its force constants by perturbation theory, at 500 eV and the k-point (¼, ¼, ¼). They were interpolated to 4×4×4 wavevectors. The long-ranged forces of the Born charges are left out in every cell, where the filled and empty levels at that k-point, which may be a defect's, lie within 0.5 eV, and the levels there are smeared by 0.05 eV. A mode's diffusivity sums its couplings to the others by the heat flux, and we gave that sum's delta function a Gaussian's standard deviation of 1.2 to 1.3 meV, which is four spacings of the lower half of the modes. The modes have Bose–Einstein statistics, and the structure is frozen at every temperature. Anharmonicity, the long free paths of sound waves, any electrons' heat and a film's interfaces are left out.", "known_error": "It failed its check, and can read far too low. For 17 films of silicon nitride, silicon and carbon at room temperature, it gave a median 0.7 of the measured value, and 0.4 to 1.0 for eight in ten. It told them apart no better than one constant does. Hydrogenated silicon came out at a third of the measured value, and a bulk diamond-like carbon at under a tenth. Three carbon films read 0.8 to 1.5 at room temperature, and 0.4 to 0.9 at 100 K.", "numerical_tests": "In tests on ten networks' cells, more k-points moved the value at 300 K by 1% or less, and the Born charges' forces by up to 3%. Twice the atoms raised silicon's by 11%. VASP's force constants, with our own sum, agreed within about 1% in one cell.", "cautions": ["Some of these results are doubtful; see the notes after them."], "at_300_k_w_per_m_k": 0.736, "its_standard_error_over_the_cells": 0.02, "by_cell_at_300_k_w_per_m_k": {"1": 0.705, "2": 0.789, "3": 0.657, "4": 0.753, "5": 0.774}, "thermal_diffusivity_at_300_k_mm2_per_s": 0.423, "by_temperature_w_per_m_k": {"100 K": 0.386, "150 K": 0.544, "200 K": 0.639, "250 K": 0.698, "300 K": 0.736, "400 K": 0.778, "500 K": 0.8, "600 K": 0.813}, "notes_on_the_results": {"cautions": ["In cell 5, halving or doubling the Gaussian changes the value at 300 K by 10%.", "In every cell, halving or doubling the Gaussian changes the value at 100 K by 11 to 20%."]}}, "minimum_thermal_conductivity": {"method": "Cahill and Pohl's formula, for comparison, with the speeds of sound from Voigt's averages of VASP's r²SCAN+rVV10 elastic constants. For those a learned potential proposed how the ions follow a strain.", "known_error": "For 17 films, the value at 300 K was a median 0.75 of the measured one, and 0.55 to 1.5 for eight in ten. It told them apart no better than one constant does.", "longitudinal_and_transverse_speeds_km_per_s": [8.05, 5.01], "at_300_k_w_per_m_k": 1.2, "at_high_temperature_w_per_m_k": 1.5}, "thermodynamics": {"method": "Our harmonic sums over the same r²SCAN+rVV10 modes of our DFT code, at constant volume.", "known_error": "They weren't checked against measurements. They leave out anharmonicity, expansion, the glass transition and the configurational entropy.", "heat_capacity_j_per_g_k": {"100 K": 0.245, "150 K": 0.421, "200 K": 0.562, "250 K": 0.669, "300 K": 0.749, "400 K": 0.853, "500 K": 0.913, "600 K": 0.951}, "vibrational_entropy_at_300_k_j_per_k_and_mole_of_atoms": 15.7, "zero_point_energy_mev_per_atom": 77.8}, "vibrations": {"method": "Our sums over the same harmonic r²SCAN+rVV10 modes and Allen–Feldman diffusivities of our DFT code, with the cells pooled. A participation ratio is 1 where all atoms share a mode's energy equally.", "known_error": "They weren't checked against measurements. In four cells of various glasses, VASP's wavenumbers agreed within about 5 cm⁻¹ (root mean square). So small a cell describes the lowest band poorly, and overstates a localised mode's participation ratio.", "columns": ["per cent of the modes", "their mean diffusivity in mm²/s", "per cent of the conductivity at 300 K", "their mean participation ratio at Γ"], "by_wavenumber_per_cm": {"0 to 100": [2.0, 2.258, 15.1, 0.12], "100 to 200": [15.1, 0.645, 30.9, 0.38], "200 to 300": [18.2, 0.508, 27.2, 0.45], "300 to 400": [18.4, 0.365, 17.8, 0.42], "400 to 500": [16.0, 0.191, 7.0, 0.31], "500 to 600": [7.2, 0.064, 0.9, 0.14], "600 to 700": [8.2, 0.036, 0.5, 0.08], "700 to 800": [8.8, 0.042, 0.5, 0.09], "800 to 900": [4.4, 0.028, 0.1, 0.06], "900 to 1000": [1.4, 0.009, 0.0, 0.02], "1000 to 1100": [0.3, 0.0, 0.0, 0.02]}}, "notes_on_the_results": {"remarks": ["1 of the 6 melts ended with crystallites or stacked layers, and is left out.", "The cells that count have small voids, as 2% of their volume lies over 2.5 Å from any atom."]}, "run_times": ["r²SCAN+rVV10 relaxation, perturbation theory and Allen–Feldman sums in our DFT code, 5 runs (100 atoms): 572 to 617 s each on 16 vCPUs (AMD EPYC)."]}